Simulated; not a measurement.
{"formula": "InCrVCl6", "space_group": "P312", "property": "Bader charges", "method": {"name": "r²SCAN+U+rVV10 (U = 1 eV on Cr and 1 eV on V), with Bader's analysis of the density", "program": "our DFT code", "known_error": "In our tests on over 100 crystals, our DFT code's and VASP's mean charges of an element differed by 0.01 e in the median, and by about 0.3 e at most, in perchlorates, where our DFT code's match a calculation with all the electrons."}, "notes": ["A Bader charge is not an oxidation state: in a salt it's usually smaller, and in an alloy it also counts how the atoms share the space.", "Our own script averages the atoms' charges, and gives any maximum of the density on a bond between two like atoms of a non-metal or metalloid to those atoms.", "The remaining notes are on the crystal's structure and ground state.", "In our tests on five chlorides and bromides, the gap in r²SCAN with a U was up to 1.5 eV too narrow.", "r²SCAN+U+rVV10 can choose the wrong magnetic order, or give one to a crystal that really has none."], "caution": "The crystal's structure or ground state is in some doubt; see the notes after the results.", "values": {"mean_charges_e": {"In": 0.87, "Cr": 1.64, "V": 1.47, "Cl": -0.66}, "mean_basin_volumes_Å3": {"In": 31.1, "Cr": 9.2, "V": 11.2, "Cl": 29.4}}, "structure": {"cell": {"a": 6.261, "c": 6.93}, "sites": [["In", "1a", 0, 0, 0], ["Cr", "1d", "1/3", "2/3", 0.5], ["V", "1f", "2/3", "1/3", 0.5], ["Cl", "6l", 0.0132, 0.3692, 0.6968]], "relaxed_in": "r²SCAN+U+rVV10 (U = 1 eV on Cr and 1 eV on V)", "starting_structure": "a calculated one from the Alexandria database"}, "ground_state": {"method": "r²SCAN+U+rVV10", "program": "our DFT code", "energy_above_hull_meV_per_atom": 43, "magnetic_order": "ferromagnetic", "kind_of_order_is_decided_in_this_method": false}, "notes_on_the_results": {"notes": ["The basins leave out 3% of the cell, where the density is under 0.001 electrons per bohr³.", "The remaining notes are on the crystal's structure and ground state.", "The magnetic order is undecided, since the lowest states are too close to rank with confidence.", "The gap depends on the order: in r²SCAN+U+rVV10 and on the same k-points, another state, with opposed spins and no net moment, has a gap that is 0.28 eV wider."]}, "run_times": {"this_property": ["Our DFT code, r²SCAN+U+rVV10 single point with Bader charges (9 atoms, 192 k-points, spin-polarised): 3.3 min on 4 vCPUs (Intel Xeon)."]}}